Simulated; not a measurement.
{"formula": "RhPt6In", "space_group": "C2/m", "property": "band gap", "method": {"name": "HSE06, without phonons or spin–orbit coupling", "program": "dft", "known_error": "In our tests HSE06 closed several narrow gaps, of up to 0.3 eV, and an optical one of 0.75 eV. A zero can also be false where the real crystal has a lower symmetry."}, "notes": ["The remaining notes are on the crystal's structure and ground state.", "The magnetic orders were compared without spin–orbit coupling, which is strong on Rh, and can change which is lowest.", "r²SCAN can give a metal moments that are too large, or that the real one lacks, and can choose the wrong order."], "values": {"band_gap_eV": 0.0}, "structure": {"cell": {"a": 8.881, "b": 3.963, "c": 7.932, "beta": 116.49}, "sites": [["Rh", "2a", 0, 0, 0], ["Pt", "4i", 0.2476, 0, 0.3696], ["Pt", "4i", 0.2493, 0, 0.8777], ["Pt", "4i", 0.4989, 0, 0.757], ["In", "2c", 0, 0, 0.5]], "relaxed_in": "r²SCAN", "starting_structure": "a calculated one from the Alexandria database"}, "ground_state": {"method": "r²SCAN", "program": "dft", "energy_above_hull_meV_per_atom": 49, "band_gap_eV": 0.0, "band_gap_with_spin_orbit_eV": 0.0, "magnetic_order": "ferromagnetic"}, "notes_on_the_results": {"notes": ["Neither spin has a gap at the Fermi level in HSE06."]}, "run_times": {"this_property": ["HSE06 single point with band energies (8 atoms, 147 k-points, bands at 17 k-points, spin-polarised): 97 s on 16 vCPUs (AMD EPYC).", "HSE06 single point (8 atoms, 147 k-points, spin-polarised): 67 s on 16 vCPUs (AMD EPYC).", "Together these used 44 vCPU-minutes."]}}